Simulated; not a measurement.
{"formula": "PbAuO2", "space_group": "P-1", "property": "Mössbauer parameters", "of": {"nucleus": "197Au"}, "method": {"name": "r²SCAN", "program": "dft", "known_error": "Those of linear gold(I) were 11 to 38% too small, and those of square-planar gold(III) up to 1.9 mm/s off, most of all where the measured one is near zero."}, "notes": ["Spin–orbit coupling is left out, which can move the gradients at and beside Pb and Au. In our tests it moved some heavy elements' by next to nothing, and Bi's in Bi₂Se₃ by over half.", "The line was fitted to shifts from −1.47 to +2.45 mm/s, so one outside that range may be further off."], "caution": "The crystal's structure or ground state is in some doubt; see the notes after the results.", "structure": {"cell": {"a": 3.655, "b": 5.569, "c": 6.856, "alpha": 88.29, "beta": 83.51, "gamma": 89.28}, "sites": [["Pb", "2i", 0.3083, 0.4983, 0.2597], ["Au", "1a", 0, 0, 0], ["Au", "1b", 0, 0, 0.5], ["O", "2i", 0.1261, 0.8268, 0.747], ["O", "2i", 0.2182, 0.3136, 0.5632]], "relaxed_in": "r²SCAN", "starting_structure": "a calculated one from the Materials Project"}, "values": {"sites": {"Au1": {"isomer_shift_mm_per_s": null, "quadrupole_splitting_mm_per_s": -4.52, "Vzz_1e21_V_per_m2": -41.1, "asymmetry": 0.48, "Vzz_axis": "towards a neighbouring O"}, "Au2": {"isomer_shift_mm_per_s": null, "quadrupole_splitting_mm_per_s": 1.41, "Vzz_1e21_V_per_m2": 12.1, "asymmetry": 0.79, "Vzz_axis": "at 81° to its shortest bond (to O)"}}}, "ground_state": {"method": "r²SCAN", "program": "dft", "energy_above_hull_meV_per_atom": 51, "magnetic_order": "none"}, "notes_on_the_results": {"notes": ["The parameters are for atoms at rest. Velocities are for the γ ray of 77.3 keV. The splitting has the sign of eQVzz, for the ground level's tabulated quadrupole moment Q of +547 mb (Stone, IAEA, INDC(NDS)-0833, 2021). A site's number counts its element's sites in the structure's order.", "At Au1 the isomer shift comes out as +2.65 mm/s.", "At Au2 the isomer shift comes out as +1.13 mm/s.", "By Löwdin's projections in the DFT code, Au1's d orbitals hold 9.49 electrons, and dxy + dx²−y² − (dxz + dyz)/2 − dz² is +0.42, with z along the axis of Vzz; Au2's d orbitals hold 9.02 electrons, and dxy + dx²−y² − (dxz + dyz)/2 − dz² is −0.59, with z along the axis of Vzz. These counts move charge from anions to cations, so they compare only between sites with like neighbours, and to about 0.03 electron. A positive imbalance makes Vzz more positive, but uneven p orbitals, which aren't counted, often outweigh it.", "The isomer shift is against a source in Pt, from the density at the nucleus by a straight line that is fitted to the measured shifts of 12 sites. It misses those by nearly a fifth of their range, so the shift isn't given as a value.", "The remaining notes are on the crystal's structure and ground state.", "Learned potentials relaxed some other structures of this formula and put them higher, and DFT didn't calculate them, so one may still be lower.", "In our tests on compounds of Rh, Ir, Pd, Pt or Au with oxygen or a halogen, so narrow a gap in r²SCAN was typically 45 to 65% narrower than HSE06's, which may itself be too wide."]}, "run_times": {"this_property": ["r²SCAN single point with electric field gradients (8 atoms, 300 k-points): 14 s on 4 vCPUs (Intel Xeon).", "r²SCAN single point (8 atoms, 300 k-points): 9 s on 16 vCPUs (AMD EPYC).", "Together these used 3.3 vCPU-minutes."]}}